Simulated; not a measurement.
{"formula": "TlLuTe2", "space_group": "R-3m", "property": "point defect", "of": {"defect": "interstitial H"}, "method": {"name": "HSE06 supercell at one k-point, with the atoms held where r²SCAN+rVV10 left them after a search in PBEsol, and corrected for its size", "program": "VASP 6.6.1, with our DFT code for the band gap and the permittivities, and pydefect 0.10.1 for the correction", "known_error": "Hydrogen's levels were 0.09 eV from measured ones on average in eight semiconductors."}, "notes": ["Charges from +1 to −1 were calculated, in a supercell of 48 atoms whose images lie 12.1 Å apart. There, at one mean-value k-point, away from Γ, VASP relaxed eleven defect structures with PBEsol, and then, with r²SCAN+rVV10, the best at each charge that the defect held. A relaxation stops, often at its first step in the second functional, once it is predicted to gain under 4 meV more in the first or 8 meV in the second, and that gain is counted. One that runs out of steps may have up to 50 meV left. The size correction (after Kumagai and Oba) uses a static permittivity of 19 to 23 by axis.", "Only its likeliest places were calculated, so a lower one may have been missed. Only the nearest neighbours are listed, so longer bonds may be left out.", "A shallow level's depth isn't the hybrid's own, since the model takes its mass and permittivity from the study in r²SCAN.", "The remaining notes are on the crystal's structure and ground state.", "Without spin–orbit coupling, a narrow gap in r²SCAN+rVV10 of a compound of Sb, Te, Hg or Tl can be too wide as well as too narrow.", "With spin–orbit coupling a gap in r²SCAN+rVV10 is usually too narrow, so it needn't be nearer the real one than the gap without."], "caution": "Some of these results are doubtful; see the notes after them.", "values": {"host_band_gap_eV": 0.96, "stable_charges": [0, -1], "transition_levels": [{"charges": "0/-1", "above_valence_band_eV": 0.0, "below_conduction_band_eV": 0.96, "kind": "shallow acceptor"}]}, "structure": {"cell": {"a": 4.336, "c": 24.289}, "sites": [["Tl", "3a", 0, 0, 0], ["Lu", "3b", 0, 0, 0.5], ["Te", "6c", 0, 0, 0.2369]], "relaxed_in": "r²SCAN+rVV10", "starting_structure": "a calculated one from the Materials Project"}, "ground_state": {"method": "r²SCAN+rVV10", "program": "our DFT code", "energy_above_hull_meV_per_atom": 0, "magnetic_order": "none"}, "notes_on_the_results": {"notes": ["VASP then ran HSE06 on two of the defect's structures and on the perfect cell, with the atoms held. Those are the states that were stable in r²SCAN or might become so, and the hybrid hasn't tested any other charge. The valence-band top is the perfect cell's highest level, moved by r²SCAN's step from its k-point to the true top, and the gap of 1.0 eV is HSE06's by our DFT code. These values leave out spin–orbit coupling, which narrows the ground state's gap by 0.14 eV.", "As the Fermi level rises through the gap, the defect's charge goes from 0 to −1. (0/−1) is shallow: no deeper state of its hole was found, and a hydrogen-like model with a calculated band mass of 0.21 free-electron masses binds it by under 0.01 eV. No positive state was found to be stable in the gap.", "Counting from the valence-band top, the study from r²SCAN+rVV10's energies, in the same gap, has (0/−1) shallow, under 0.01 eV from the valence-band top by a hydrogen-like model.", "At a charge of −1, it has 3 Lu at 2.23 Å and 1 Te at 2.67 Å.", "In HSE06 some of the charge is in a band at a charge of 0, so that state is left out.", "These further numbers aren't settled. A state at a charge of 0 isn't counted, since some of the charge is in a band. If it is counted, then by HSE06's own states, at 0 and −1, (0/−1) lies 0.58 eV inside the valence band. The energy of so spread a hole depends on the cell. At its one k-point, the perfect crystal's highest filled level lies 0.78 eV below the valence-band top, and the hole gains up to 0.08 eV by exchange with itself."]}, "run_times": {"this_property": ["Our DFT code, r²SCAN single point, 2 runs (4 atoms): 6 s (81 k-points) and 7 s (338 k-points) on 4 vCPUs.", "Our DFT code, r²SCAN single point with band energies, 2 runs (4 atoms, 196 k-points): 7 s (bands at 14 k-points) and 10 s (bands at 99 k-points) on 4 vCPUs.", "Our DFT code, HSE06 single point with band energies (4 atoms, 108 k-points, bands at 3 k-points): 43 s on 16 vCPUs (Intel Xeon).", "Our DFT code, r²SCAN single point with band energies (4 atoms, 196 k-points, bands at 4 k-points): 11 s on 4 vCPUs (Intel Xeon).", "Our DFT code, r²SCAN DFPT Γ-point phonons, permittivity and Born charges with their ground state (4 atoms, 108 k-points, 256-point k-mesh for the density and further k-points of its own for the field's response): 3.2 min on 4 vCPUs (Intel Xeon).", "pydefect, finite-size charge corrections, 13 runs: 2 to 3 s each on 4 vCPUs (AMD EPYC), summing to 27 s.", "Its runs, timed or not, include those on the perfect crystal, and the semilocal search for the defect's structures."]}}